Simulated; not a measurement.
{"formula": "SbCNS3F6", "space_group": "P-1", "property": "Mössbauer parameters", "of": {"nucleus": "121Sb"}, "method": {"name": "r²SCAN+rVV10", "program": "dft", "known_error": "In our tests its isomer shifts missed 16 measured ones by 0.5 mm/s on average, and its quadrupole couplings missed 83 measured ones of various elements, three of them Sb's, by 10% in the median."}, "notes": ["The parameters are for atoms at rest. Velocities are for the γ ray of 37.13 keV. The coupling is eQVzz, for the ground level's tabulated quadrupole moment Q of −543 mb (Stone, IAEA, INDC(NDS)-0833, 2021).", "The hyperfine field rests on the calculated magnetic order, leaves out its orbital and dipolar parts, and isn't given as a value. At Sb in Pd₂MnSb it was 15% too large (Phys. Rev. C 13, OSTI 7362589).", "The isomer shift is against InSb, from the density at the nucleus by a straight line that is fitted to the measured shifts of 16 sites. In our tests that line put InSb itself at +0.47 mm/s, and not at zero. How well it ranks similar crystals hasn't been tested.", "Spin–orbit coupling is left out, which can move the gradients at and beside Sb. In our tests it moved some heavy elements' by next to nothing, and Bi's in Bi₂Se₃ by over half.", "The gradients are those of the magnetic state, whose order, uneven filling of the orbitals or slight distortion can give a site a gradient or an asymmetry that the structure's symmetry forbids.", "The remaining notes are on the crystal's structure and ground state.", "A non-collinear magnetic order, of which none was calculated, may be lower.", "r²SCAN+rVV10 can choose the wrong magnetic order, or give one to a crystal that really has none."], "caution": "The crystal's structure or ground state is in some doubt; see the notes after the results.", "structure": {"cell": {"a": 5.178, "b": 8.153, "c": 9.207, "alpha": 98.59, "beta": 93.81, "gamma": 106.04}, "sites": [["Sb", "2i", 0.0185, 0.1506, 0.2696], ["C", "2i", 0.4921, 0.4548, 0.9251], ["N", "2i", 0.3435, 0.4841, 0.82], ["S", "2i", 0.3274, 0.3931, 0.6526], ["S", "2i", 0.3184, 0.6928, 0.1028], ["S", "2i", 0.4123, 0.7609, 0.3256], ["F", "2i", 0.0258, 0.9169, 0.2192], ["F", "2i", 0.0303, 0.3867, 0.3293], ["F", "2i", 0.1467, 0.9023, 0.5597], ["F", "2i", 0.1854, 0.2091, 0.1009], ["F", "2i", 0.3228, 0.9036, 0.8404], ["F", "2i", 0.3628, 0.2071, 0.3845]], "relaxed_in": "r²SCAN+rVV10", "starting_structure": "a measured one from the Crystallography Open Database"}, "values": {"sites": {"Sb": {"isomer_shift_mm_per_s": 9.92, "quadrupole_coupling_mm_per_s": -1.29, "Vzz_1e21_V_per_m2": 2.94, "asymmetry": 0.74, "Vzz_axis": "at 74° to its shortest bond (to F)", "contact_hyperfine_field_T": null}}}, "ground_state": {"method": "r²SCAN+rVV10", "program": "dft", "energy_above_hull_meV_per_atom": 87, "magnetic_order": "antiferromagnetic"}, "notes_on_the_results": {"notes": ["At Sb the calculation gives a contact hyperfine field of zero.", "By Löwdin's projections, Sb's valence shell holds 0.88 s and 1.47 p electrons, of which the p orbital along the axis of Vzz holds 0.49 electrons, and the two across it 0.49 each on average. These counts move charge from anions to cations, so they compare only between sites with like neighbours, and to about 0.03 electron. In our tests an imbalance of under 0.2 electron followed the gradient poorly. In a few test crystals an s electron was worth about −19 mm/s of shift, and a p electron +1.", "The remaining notes are on the crystal's structure and ground state.", "Its volume ends 8% smaller and its cell's a ends 8% shorter than in the measured structure from which it began. The calculation leaves out thermal and zero-point expansion.", "Where a spin is spread over several atoms, as here, the gap in r²SCAN+rVV10 was typically about half of HSE06's in our tests."]}, "run_times": {"this_property": ["r²SCAN+rVV10 single point with electric field gradients (48 atoms, 60 k-points, spin-polarised): 4.4 min on 16 vCPUs (Intel Xeon).", "r²SCAN+rVV10 single point (48 atoms, 60 k-points, spin-polarised): 3.5 min on 16 vCPUs (AMD EPYC).", "Together these used 2.1 vCPU-hours."]}}